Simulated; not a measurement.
{"formula": "KMgAlBr6", "space_group": "P-31c", "property": "spin–orbit splittings at the band edges", "method": {"name": "r²SCAN with spin–orbit coupling", "program": "dft", "known_error": "In our tests on 11 semiconductors with no atom heavier than tellurium, r²SCAN's split-off energies were typically 5% under the measured ones (in Carrier and Wei, arXiv:cond-mat/0403409), while its gaps are usually too narrow, and its spin splittings have had only one test against measurement (Sakano et al., arXiv:1205.3005)."}, "notes": ["The bands, and so the gap, were made self-consistent with spin–orbit coupling, with no atom moved.", "The crystal has an inversion, which with time reversal keeps every level twofold, so no band's spins are split.", "The remaining notes are on the crystal's structure and ground state.", "The gap of a halide in r²SCAN+rVV10 is typically 25 to 35% too narrow, by our tests."], "structure": {"cell": {"a": 6.695, "c": 14.124}, "sites": [["K", "2b", 0, 0, 0], ["Mg", "2c", "1/3", "2/3", 0.25], ["Al", "2d", "2/3", "1/3", 0.25], ["Br", "12i", 0.0166, 0.3753, 0.6463]], "relaxed_in": "r²SCAN+rVV10", "starting_structure": "a calculated one from the Alexandria database"}, "values": {"r²SCAN_gap_without_the_coupling_eV": 4.52, "r²SCAN_gap_with_the_coupling_eV": 4.44, "valence_top_at": "Γ", "conduction_bottom_at": "Γ", "valence_spin_splitting_meV": 0, "valence_spin_splitting_coefficient_α_eV_Å": 0, "conduction_spin_splitting_meV": 0, "conduction_spin_splitting_coefficient_α_eV_Å": 0}, "ground_state": {"method": "r²SCAN+rVV10", "program": "dft", "energy_above_hull_meV_per_atom": 68, "magnetic_order": "none"}, "notes_on_the_results": {"notes": ["Without the coupling, neither edge is a threefold level that lies clear of the other bands, so no split-off energy is given."]}, "run_times": {"this_property": ["r²SCAN single point, 2 runs (18 atoms): 5 s (32 k-points) and 6 s (75 k-points) on 4 vCPUs (AMD EPYC).", "r²SCAN single point with band energies (18 atoms, 32 k-points, bands at 29 k-points): 9 s on 16 vCPUs (Intel Xeon).", "r²SCAN single point with band energies (18 atoms, 32 k-points, bands at 9 k-points): 7 s on 4 vCPUs (AMD EPYC).", "r²SCAN+SOC single point with band energies (18 atoms, 32 k-points, with a search for the band edges over many further k-points): 7 s on 16 vCPUs (AMD EPYC).", "Together these used 5.5 vCPU-minutes."]}}